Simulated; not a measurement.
{"formula": "C30H16Cl2CuN4O4", "space_group": "P-1", "property": "orbital make-up of the electronic states", "method": {"name": "r²SCAN+rVV10, with Löwdin's projections of the states", "program": "our DFT code", "known_error": "In our tests on 61 crystals, our DFT code and VASP agreed within 0.05 eV on a centre and 1 point on a share nine times in ten, but another choice of orbitals often changes a share by 10 to 60% of itself, and typically moves a centre by 0.1 eV, or by 0.3 for an early metal's d and 0.7 for a metal's p."}, "notes": ["Our DFT code projects the states on free atoms' orbitals, made orthogonal by Löwdin's method, and our own script averages over energy, so counts and shares are approximate.", "A shell's centre is the mean energy of the middle 80% of its filled states, over all its element's atoms, and its marks are the means around their 10% and 90% points. Its count includes its share of the bonds, so a formally empty shell has one too.", "Energies are from the valence-band top, and states are counted down to −12 eV. A shell may have gaps between its marks, so its centre is a mean and needn't be a level. Weight in a distant band can pull a mark far out, and the centre too.", "The shares of the highest filled and the lowest empty state are means over any states that are degenerate with them. Those within 0.3 eV can differ, since a flatter band nearby can outweigh that state.", "The rest of the states lies in shells that aren't named, such as most elements' outer s, or in no orbital, as between the atoms. Most metals' empty p shells aren't projected on, so their neighbours' counts and shares take in part of that weight.", "The remaining notes are on the crystal's structure and ground state.", "r²SCAN binds monovalent Cu in halides too weakly against divalent Cu and the metal, by 0.3 to 0.5 eV for each Cu atom in our tests against measurement. So it makes the real CuCl, CuBr and CuI unstable, and halides with less Cu too stable.", "Without a U, the gap in r²SCAN+rVV10 of a compound with moments on an open d shell can be several times too narrow.", "r²SCAN+rVV10 can choose the wrong magnetic order, or give one to a crystal that really has none."], "caution": "Some of these results are doubtful; see the notes after them.", "structure": {"cell": {"a": 7.595, "b": 8.693, "c": 9.386, "alpha": 89.76, "beta": 105.27, "gamma": 97.3}, "sites": [["N", "2i", 0.1123, 0.0574, 0.8277], ["N", "2i", 0.2933, 0.2577, 0.7384], ["H", "2i", 0.0462, 0.4004, 0.4335], ["H", "2i", 0.0601, 0.2259, 0.231], ["H", "2i", 0.1548, 0.6851, 0.4006], ["H", "2i", 0.2523, 0.6509, 0.0267], ["H", "2i", 0.3236, 0.9493, 0.4307], ["H", "2i", 0.4235, 0.2385, 0.2802], ["H", "2i", 0.4511, 0.8416, 0.9194], ["H", "2i", 0.5146, 0.4886, 0.6227], ["Cu", "1a", 0, 0, 0], ["C", "2i", 0.0243, 0.8107, 0.6955], ["C", "2i", 0.0341, 0.7137, 0.582], ["C", "2i", 0.1244, 0.959, 0.7154], ["C", "2i", 0.1447, 0.7617, 0.4883], ["C", "2i", 0.1756, 0.3271, 0.9313], ["C", "2i", 0.1913, 0.1981, 0.8311], ["C", "2i", 0.232, 0.0096, 0.6177], ["C", "2i", 0.2421, 0.9093, 0.5056], ["C", "2i", 0.2742, 0.4639, 0.8848], ["C", "2i", 0.3098, 0.6158, 0.9398], ["C", "2i", 0.3251, 0.1688, 0.626], ["C", "2i", 0.3475, 0.4192, 0.7708], ["C", "2i", 0.4205, 0.722, 0.8791], ["C", "2i", 0.4572, 0.5233, 0.7093], ["C", "2i", 0.4918, 0.6762, 0.7659], ["O", "2i", 0.0933, 0.3092, 0.0265], ["O", "2i", 0.4148, 0.2249, 0.5442], ["Cl", "2i", 0.2762, 0.9463, 0.1366]], "relaxed_in": "r²SCAN+rVV10", "starting_structure": "a measured one from the Crystallography Open Database"}, "values": {"filled_shells": {"N 2p": {"electrons_per_atom": 3.2, "centre_eV": -5.93, "lower_mark_eV": -10.3, "upper_mark_eV": -1.6}, "H 1s": {"electrons_per_atom": 0.7, "centre_eV": -5.83, "lower_mark_eV": -9.7, "upper_mark_eV": -3.5}, "Cu 3d": {"electrons_per_atom": 9.3, "centre_eV": -2.08, "lower_mark_eV": -4.0, "upper_mark_eV": -0.6}, "C 2p": {"electrons_per_atom": 2.6, "centre_eV": -5.19, "lower_mark_eV": -9.6, "upper_mark_eV": -1.3}, "O 2p": {"electrons_per_atom": 4.6, "centre_eV": -3.83, "lower_mark_eV": -7.0, "upper_mark_eV": -1.1}, "Cl 3p": {"electrons_per_atom": 5.6, "centre_eV": -1.42, "lower_mark_eV": -3.3, "upper_mark_eV": -0.6}}, "shares_within_0.3_eV_of_the_valence_band_top_percent": {"Cl 3p": 42, "Cu 3d": 27, "N 2p": 15, "C 2p": 5, "O 2p": 4, "the rest": 7}, "shares_within_0.3_eV_of_the_conduction_band_bottom_percent": {"C 2p": 52, "O 2p": 14, "N 2p": 14, "Cu 3d": 11, "Cl 3p": 5, "the rest": 3}, "shares_of_the_highest_filled_state_percent": {"Cl 3p": 41, "Cu 3d": 26, "N 2p": 15, "C 2p": 6, "O 2p": 4, "the rest": 7}, "shares_of_the_lowest_empty_state_percent": {"C 2p": 67, "O 2p": 16, "N 2p": 14, "the rest": 2}, "other_spins_edge_below_the_valence_band_top_eV": 0.3, "other_spins_edge_above_the_conduction_band_bottom_eV": 0.01, "top_and_bottom_have_opposite_spins": false}, "ground_state": {"method": "r²SCAN+rVV10", "program": "our DFT code", "energy_above_hull_meV_per_atom": 259, "magnetic_order": "ferromagnetic", "kind_of_order_is_decided_in_this_method": false}, "notes_on_the_results": {"notes": ["What a shell has below the lowest energy that is counted, as in the 2s bands of N, O and F, is left out, so its count can be short. That limit may run through a band here, so the marks and centres of N 2p may depend on it.", "The remaining notes are on the crystal's structure and ground state.", "Its volume ends 5% smaller than in the measured structure from which it began. The calculation leaves out thermal and zero-point expansion.", "The magnetic order is undecided, since the lowest states are too close to rank with confidence. The spins lie 7.6 Å or more apart and hardly couple, so they would be paramagnetic at all but the lowest temperatures."]}, "run_times": {"this_property": ["Our DFT code, r²SCAN+rVV10 single point with density of states (57 atoms, 36 k-points, 336-point k-mesh for the density of states, spin-polarised): 13 min on 16 vCPUs (AMD EPYC)."]}}